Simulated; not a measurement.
{"material": "amorphous SiO₂/largely crystalline HfO₂ with an oxide layer of 75% Ca and 25% Nb", "family": "dipole layers between amorphous silica and largely crystalline hafnia", "design": {"dopant": "Nb", "codopant": "Ca", "share": 75}, "added_cations_1e14_per_cm2": {"Ca": 5.44, "Nb": 1.81}, "method": "Learned potentials made this structure. NEP89 quenched the two films, and PET-MAD relaxed them, and then, with every mass set to 25 u, melted the middle of the stack at 5000 K, held it at 3200 K for 4.5 ps, cooled it to 1400 K in 9 ps and then to 100 K, and relaxed it. r²SCAN at 500 eV (PAW, Γ point, dipole correction) then relaxed it for up to 12 steps, towards 0.12 eV/Å. Atoms tagged 0 stayed where the potentials put them, and those tagged 2 moved as one body. The undoped stacks' and crystalline oxides' values were calculated beforehand in the DFT code, with the same PAW files. A threshold shift is the vacuum step of a blank, which is the same stack with a layer of HfO₂, less this stack's.", "check_against_measurements": "This method missed its check: for six elements, differences between mean shifts were 0.32 V off, where 0.25 was allowed and predicting no change gives 0.44. That supports a large change's direction, and not its size. The other quantities are unchecked. No measured shift was compared for Ca. No measured shift was compared for Nb.", "limits": "There is no silicon channel, gate metal or fixed charge, and the layer was put at the interface by hand. The potentials have no explicit long-range electrostatics. PET-MAD's energies favour large dipoles more than r²SCAN's do, so it probably exaggerates differences between layers. The slab's free faces can set its gap. The melt's height is fixed by an assumed volume for each oxide, which the added thickness mostly repeats.", "note": "This is one small glass. Its step scatters from glass to glass by 0.6 to 1.2 V, depending on the layer, so only the mean of many is a prediction. A state's shares are as the DFT code divides it among the atoms, and another division would give other shares.", "zero_of_the_shifts": "The blank only adds HfO₂ to HfO₂, which should shift nothing, yet its vacuum step lies 0.26 ± 0.05 V from that of the stack with no layer, for an unknown cause. So the zero of these shifts is unsure by about that much, and those from the blank were mostly more negative than the measured ones.", "threshold_shift_of_all_cells_V": {"mean": -0.777, "standard_error": 0.077, "cells": 128, "mean_from_the_stack_with_no_layer": -0.513}, "r2SCAN": {"vacuum_step_hafnia_less_silica_eV": 0.158, "slab_gap_eV": 3.864, "highest_filled_state_shares": {"Si": 0.0, "O": 0.95, "Hf": 0.05, "Nb": 0.0, "Ca": 0.0}, "lowest_empty_state_shares": {"Si": 0.21, "O": 0.65, "Hf": 0.0, "Nb": 0.01, "Ca": 0.13}, "threshold_shift_V": -1.551, "largest_force_left_eV_per_angstrom": 0.068, "dopants": {"Ca": {"effective_coordination_number": 4.28, "oxygen_bond_angstrom": 2.307, "share_of_its_oxygens_on_Si": 0.5, "share_of_its_oxygens_on_Hf": 0.35}, "Nb": {"effective_coordination_number": 4.25, "oxygen_bond_angstrom": 1.891, "share_of_its_oxygens_on_Si": 0.1, "share_of_its_oxygens_on_Hf": 0.6}}, "Si_O_Si_bridges": 44, "oxygens_on_one_Si": 8, "O_O_bonds": 0}, "structure_from_the_learned_potentials": {"cell_angstrom": [10.5, 10.5, 29.0], "elements": "Si O O O O O O O O O Si Si O Si O O O O O Si O O Si Si Si O O Si O O O O O Si Si Si Si O O O Si O Si O O Si O Si O O O O O O O Si Si O O Si O Si Si O O Si O O O O O Si Hf Hf O Hf Hf O O O Hf O Hf O O O O O O O O O O O Hf Hf O O O O O O O O O O O Hf O O O Hf O Hf Hf O Hf O O Hf O Hf Hf O O Hf O O Hf O O Hf Hf O Hf O O O Hf O Hf O O Hf O Nb O O O Ca Ca O O Ca Ca O O Ca O Nb O O Ca", "tags": "0100100000001111101000011001101000111101010101101010101100100110000111101112121222122222222111221122211212211212121112121222111221112121111212211111111111111111111", "positions_angstrom": [[1.001, 0.464, 6.27], [0.809, 9.17, 9.903], [0.733, 9.462, 5.643], [10.414, 1.648, 5.928], [5.629, 2.988, 12.564], [9.079, 9.995, 8.607], [3.467, 5.588, 7.482], [7.79, 6.24, 5.282], [2.524, 7.428, 5.657], [0.857, 7.606, 7.595], [3.625, 1.691, 6.734], [9.263, 5.832, 5.865], [10.317, 3.551, 10.539], [4.321, 9.52, 11.591], [4.773, 0.355, 12.371], [3.151, 2.506, 12.253], [6.975, 5.563, 16.184], [1.061, 4.887, 7.832], [0.566, 7.739, 12.04], [0.24, 6.236, 8.225], [2.949, 3.075, 7.22], [9.174, 3.035, 7.962], [0.988, 7.881, 5.992], [9.611, 5.015, 10.525], [2.836, 5.636, 10.778], [4.939, 6.402, 5.334], [7.831, 2.153, 5.904], [9.425, 2.127, 10.872], [10.43, 6.199, 9.802], [4.55, 7.909, 7.414], [4.864, 1.823, 10.229], [6.599, 3.22, 7.962], [0.977, 0.293, 7.876], [2.572, 4.368, 8.095], [4.622, 1.946, 11.869], [0.05, 10.363, 9.125], [0.571, 6.241, 12.65], [7.618, 9.077, 10.469], [10.41, 6.859, 5.272], [5.164, 8.193, 12.037], [3.802, 6.824, 6.449], [7.986, 2.27, 10.13], [9.294, 2.764, 6.338], [8.158, 4.767, 9.82], [5.089, 1.95, 6.066], [5.532, 6.762, 11.29], [2.828, 4.433, 9.702], [7.906, 3.385, 8.939], [9.312, 2.211, 12.443], [3.947, 0.714, 7.967], [6.807, 1.853, 15.54], [9.305, 6.053, 7.489], [10.424, 1.021, 10.27], [6.349, 5.993, 7.444], [2.44, 7.114, 10.25], [1.439, 5.196, 15.353], [7.565, 9.588, 8.938], [6.233, 4.165, 5.507], [2.72, 9.225, 11.826], [6.339, 5.727, 5.837], [6.504, 0.295, 8.712], [4.978, 0.56, 9.207], [1.656, 8.368, 10.977], [2.498, 0.951, 5.822], [7.126, 8.416, 7.919], [6.422, 2.822, 6.375], [9.533, 4.225, 5.612], [1.725, 5.261, 11.945], [5.586, 6.975, 9.694], [4.238, 5.734, 11.585], [4.479, 9.728, 9.996], [5.906, 7.376, 8.149], [1.843, 2.704, 19.596], [8.779, 2.706, 19.595], [9.639, 5.556, 12.095], [8.801, 6.996, 23.299], [5.232, 7.851, 19.585], [1.797, 8.25, 21.715], [3.531, 9.342, 20.063], [1.8, 0.275, 21.909], [3.55, 9.662, 22.198], [5.299, 8.25, 21.717], [6.988, 5.362, 18.242], [0.053, 5.846, 23.722], [3.55, 3.039, 23.67], [8.8, 5.523, 21.913], [0.05, 8.286, 23.671], [5.298, 2.999, 21.713], [7.046, 3.038, 23.669], [7.049, 8.288, 23.674], [3.551, 0.599, 23.723], [10.443, 6.824, 19.848], [8.829, 6.523, 17.771], [0.105, 5.303, 16.297], [3.55, 4.411, 22.198], [0.05, 9.66, 22.201], [5.181, 6.315, 18.108], [8.776, 4.358, 14.639], [0.05, 3.037, 23.668], [7.049, 0.598, 23.728], [1.8, 3.0, 21.713], [0.032, 1.621, 19.632], [8.786, 4.003, 18.008], [3.55, 5.848, 23.726], [5.477, 3.685, 17.793], [8.799, 8.25, 21.717], [5.302, 0.274, 21.909], [0.066, 0.222, 18.085], [3.603, 4.144, 19.902], [5.299, 5.525, 21.91], [1.807, 9.382, 18.057], [7.049, 9.661, 22.203], [4.103, 3.134, 15.365], [1.801, 6.995, 23.297], [5.341, 2.719, 19.652], [0.03, 4.11, 20.066], [7.11, 0.033, 18.587], [8.799, 0.274, 21.914], [8.651, 7.276, 14.416], [5.3, 1.746, 23.297], [5.369, 9.262, 18.179], [8.8, 1.746, 23.298], [5.299, 6.996, 23.299], [7.048, 5.849, 23.723], [1.945, 1.338, 18.089], [3.574, 0.067, 18.374], [6.989, 4.143, 19.992], [0.05, 0.598, 23.724], [1.801, 1.747, 23.297], [3.44, 6.858, 19.75], [0.032, 9.37, 20.038], [1.716, 8.05, 19.582], [7.048, 4.412, 22.198], [7.087, 6.859, 19.657], [0.051, 4.411, 22.198], [8.791, 9.359, 18.065], [7.124, 9.326, 20.14], [0.091, 0.985, 16.256], [8.829, 8.004, 19.561], [1.802, 5.525, 21.907], [0.023, 5.353, 18.423], [3.546, 8.289, 23.669], [8.799, 3.0, 21.715], [3.325, 5.462, 18.18], [1.498, 3.777, 14.544], [5.25, 2.172, 16.385], [6.796, 6.149, 12.022], [8.595, 1.348, 18.021], [3.621, 1.572, 19.842], [1.061, 2.876, 12.587], [2.067, 2.019, 15.984], [2.866, 5.531, 15.998], [1.653, 6.587, 18.106], [8.084, 8.004, 12.315], [7.583, 3.935, 12.821], [7.076, 1.559, 20.013], [5.47, 1.234, 18.187], [3.931, 4.285, 13.604], [1.729, 3.998, 18.044], [8.693, 5.93, 15.632], [3.931, 0.73, 16.371], [0.956, 6.291, 14.176], [8.92, 2.455, 16.047]]}, "structure_after_r2SCAN": {"cell_angstrom": [10.5, 10.5, 29.0], "elements": "Si O O O O O O O O O Si Si O Si O O O O O Si O O Si Si Si O O Si O O O O O Si Si Si Si O O O Si O Si O O Si O Si O O O O O O O Si Si O O Si O Si Si O O Si O O O O O Si Hf Hf O Hf Hf O O O Hf O Hf O O O O O O O O O O O Hf Hf O O O O O O O O O O O Hf O O O Hf O Hf Hf O Hf O O Hf O Hf Hf O O Hf O O Hf O O Hf Hf O Hf O O O Hf O Hf O O Hf O Nb O O O Ca Ca O O Ca Ca O O Ca O Nb O O Ca", "tags": "0100100000001111101000011001101000111101010101101010101100100110000111101112121222122222222111221122211212211212121112121222111221112121111212211111111111111111111", "positions_angstrom": [[1.001, 0.464, 6.27], [0.809, 9.154, 9.919], [0.733, 9.462, 5.643], [10.414, 1.648, 5.928], [5.583, 2.942, 12.596], [9.079, 9.995, 8.607], [3.467, 5.588, 7.482], [7.79, 6.24, 5.282], [2.524, 7.428, 5.657], [0.857, 7.606, 7.595], [3.625, 1.691, 6.734], [9.263, 5.832, 5.865], [10.266, 3.538, 10.546], [4.323, 9.481, 11.581], [4.743, 0.319, 12.37], [3.11, 2.463, 12.223], [6.911, 5.255, 16.15], [1.061, 4.887, 7.832], [0.598, 7.684, 12.07], [0.24, 6.236, 8.225], [2.949, 3.075, 7.22], [9.174, 3.035, 7.962], [0.988, 7.881, 5.992], [9.582, 5.015, 10.531], [2.817, 5.588, 10.794], [4.939, 6.402, 5.334], [7.831, 2.153, 5.904], [9.398, 2.1, 10.857], [10.414, 6.185, 9.796], [4.55, 7.909, 7.414], [4.854, 1.794, 10.239], [6.599, 3.22, 7.962], [0.977, 0.293, 7.876], [2.572, 4.368, 8.095], [4.585, 1.914, 11.877], [0.053, 10.343, 9.13], [0.55, 6.185, 12.672], [7.603, 9.072, 10.466], [10.41, 6.859, 5.272], [5.181, 8.16, 12.021], [3.802, 6.824, 6.449], [7.966, 2.258, 10.114], [9.294, 2.764, 6.338], [8.143, 4.771, 9.802], [5.089, 1.95, 6.066], [5.517, 6.713, 11.275], [2.829, 4.402, 9.696], [7.906, 3.385, 8.939], [9.274, 2.114, 12.427], [3.947, 0.714, 7.967], [6.695, 1.563, 15.465], [9.305, 6.053, 7.489], [10.424, 1.022, 10.243], [6.349, 5.993, 7.444], [2.414, 7.059, 10.232], [1.384, 5.03, 15.347], [7.565, 9.588, 8.938], [6.233, 4.165, 5.507], [2.732, 9.164, 11.809], [6.339, 5.727, 5.837], [6.504, 0.295, 8.712], [4.976, 0.543, 9.214], [1.648, 8.313, 10.979], [2.498, 0.951, 5.822], [7.126, 8.416, 7.919], [6.422, 2.822, 6.375], [9.533, 4.225, 5.612], [1.701, 5.21, 11.944], [5.568, 6.948, 9.679], [4.225, 5.699, 11.583], [4.488, 9.699, 9.985], [5.906, 7.376, 8.149], [1.751, 2.33, 19.56], [8.686, 2.33, 19.554], [9.623, 5.525, 12.1], [8.718, 6.586, 23.265], [5.162, 7.497, 19.549], [1.714, 7.84, 21.68], [3.45, 8.96, 20.006], [1.717, -0.135, 21.875], [3.467, 9.252, 22.164], [5.217, 7.84, 21.682], [6.91, 5.01, 18.221], [-0.03, 5.436, 23.688], [3.467, 2.629, 23.635], [8.717, 5.113, 21.879], [-0.033, 7.876, 23.637], [5.215, 2.589, 21.679], [6.963, 2.628, 23.634], [6.966, 7.878, 23.64], [3.468, 0.189, 23.689], [10.358, 6.441, 19.824], [8.752, 6.183, 17.754], [0.054, 5.09, 16.28], [3.467, 4.001, 22.164], [-0.033, 9.251, 22.167], [5.116, 5.985, 18.062], [8.768, 4.12, 14.627], [-0.032, 2.628, 23.633], [6.966, 0.189, 23.693], [1.717, 2.591, 21.679], [-0.069, 1.235, 19.592], [8.722, 3.654, 17.963], [3.468, 5.438, 23.691], [5.354, 3.354, 17.763], [8.716, 7.84, 21.682], [5.219, -0.136, 21.875], [-0.03, -0.138, 18.043], [3.514, 3.756, 19.868], [5.216, 5.115, 21.876], [1.718, 9.004, 18.008], [6.966, 9.251, 22.169], [3.992, 2.852, 15.37], [1.718, 6.585, 23.262], [5.257, 2.337, 19.62], [-0.034, 3.713, 20.015], [7.017, -0.332, 18.548], [8.716, -0.136, 21.88], [8.553, 7.032, 14.416], [5.218, 1.336, 23.262], [5.286, 8.91, 18.126], [8.717, 1.336, 23.264], [5.216, 6.586, 23.265], [6.965, 5.439, 23.689], [1.839, 0.96, 18.07], [3.479, -0.299, 18.317], [6.913, 3.751, 19.937], [-0.032, 0.188, 23.689], [1.718, 1.338, 23.262], [3.388, 6.473, 19.742], [-0.048, 8.985, 19.99], [1.645, 7.679, 19.553], [6.966, 4.002, 22.164], [7.012, 6.476, 19.634], [-0.032, 4.001, 22.163], [8.707, 8.998, 18.027], [7.026, 8.938, 20.089], [-0.002, 0.698, 16.233], [8.752, 7.637, 19.533], [1.72, 5.116, 21.872], [-0.046, 4.993, 18.405], [3.463, 7.879, 23.634], [8.716, 2.59, 21.68], [3.287, 5.098, 18.191], [1.452, 3.63, 14.517], [5.15, 1.849, 16.346], [6.793, 6.115, 11.997], [8.488, 0.998, 17.97], [3.544, 1.191, 19.785], [1.025, 2.797, 12.573], [1.949, 1.81, 16.027], [2.832, 5.312, 15.964], [1.6, 6.2, 18.121], [7.918, 8.042, 12.439], [7.54, 3.864, 12.826], [6.989, 1.166, 19.984], [5.399, 0.892, 18.123], [3.873, 4.184, 13.746], [1.663, 3.613, 17.966], [8.628, 5.686, 15.636], [3.81, 0.431, 16.329], [0.926, 6.172, 14.2], [8.803, 2.146, 16.025]]}, "run_times": ["melt and quench of 2 cells with the learned potential PET-MAD, 64 runs (163 atoms): 3,437 to 7,328 s each on 4 vCPUs (AMD EPYC).", "r²SCAN relaxation, 128 runs (163 atoms): 124 to 927 s each on 16 vCPUs (AMD EPYC, Intel Xeon).", "HSE06 single point, 4 runs (163 atoms): 582 to 1,084 s each on 16 vCPUs (AMD EPYC, Intel Xeon)."]}